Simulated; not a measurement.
{"formula": "NiPt2Se4", "space_group": "Fd-3m", "property": "band gap", "method": {"name": "HSE06, without phonons or spin–orbit coupling, but for the values that name the coupling", "program": "dft", "known_error": "In our tests HSE06 closed several narrow gaps, of up to 0.3 eV, and an optical one of 0.75 eV. A zero can also be false where the real crystal has a lower symmetry."}, "notes": ["The calculation keeps the crystal's symmetry, so it could miss a gap that needs orbitals or charges to order, or atoms to pair."], "structure": {"origin_choice": 2, "cell": {"a": 10.324}, "sites": [["Ni", "8a", 0.125, 0.125, 0.125], ["Pt", "16d", 0.5, 0.5, 0.5], ["Se", "32e", 0.2553, 0.2553, 0.2553]], "relaxed_in": "r²SCAN", "starting_structure": "a calculated one from the Alexandria database"}, "values": {"band_gap_eV": 0.0, "band_gap_with_spin_orbit_eV": 0.0}, "ground_state": {"method": "r²SCAN", "program": "dft", "energy_above_hull_meV_per_atom": 36, "band_gap_eV": 0.0, "band_gap_with_spin_orbit_eV": 0.0, "magnetic_order": "none"}, "notes_on_the_results": {"notes": ["The valence and conduction bands overlap, by at least 0.07 eV.", "When HSE06 is made self-consistent with spin–orbit coupling, any gap is still under 0.05 eV."]}, "run_times": {"this_property": ["HSE06 single point with band energies (14 atoms, 4×4×4 k-mesh, bands at 2 k-points): 28 s on 16 vCPUs (AMD EPYC).", "HSE06 single point (14 atoms, 4×4×4 k-mesh): 30 s on 16 vCPUs (Intel Xeon).", "HSE06+SOC single point with band energies (14 atoms, 4×4×4 k-mesh, bands at 2 k-points): 8.2 min on 32 vCPUs (Intel Xeon).", "Together these used 4.6 vCPU-hours."]}}